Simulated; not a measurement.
{"formula": "FeOF", "space_group": "Pmmn", "property": "magnetic ground state among collinear orders", "method": {"name": "r²SCAN+U+rVV10 (U = 2.5 eV on Fe)", "program": "dft", "known_error": "On oxides and halides with a U in our tests, it told rightly whether a magnet has a net moment or is an antiferromagnet in 158 of 184, missed measured ordered moments by 0.3 μB on average, and gave an order to 10 of 11 that really have none. Its competing phases and elements may have used any of our builds. Put on one zero, their energies agreed within 0.13 meV per atom in nine of ten, but about one magnetic run in fifty ended in another state."}, "notes": ["The moments are spins alone, and a site's is that within a sphere whose radius is about 0.4 of its atom's shortest bond.", "In our tests on oxides, the gap in r²SCAN with a U missed measured ones by 0.5 eV on average, and was about as often too wide as too narrow."], "caution": "Some of these results are doubtful; see the notes after them.", "values": {"magnetic_order": "antiferromagnetic", "kind_of_order_is_decided_in_this_method": true, "net_moment_μB_per_formula_unit": 0.0, "site_moments_μB": {"Fe": [3.98, -3.98], "O": [0.18, -0.18], "F": [0.15, -0.15]}, "list_of_orders": [{"order": "the ground state's order (spins opposed in 1/3 of the Fe–Fe pairs at 3.09 Å, all at 3.86 Å and all at 5.60 Å)", "energy_meV_per_magnetic_atom": -111}, {"order": "spins opposed in 1/3 of the Fe–Fe pairs at 3.09 Å, all at 3.86 Å and none at 5.60 Å", "energy_meV_per_magnetic_atom": -110}, {"order": "spins opposed in 2/3 of the Fe–Fe pairs at 3.09 Å, all at 3.86 Å and all at 5.60 Å", "energy_meV_per_magnetic_atom": -108}, {"order": "spins opposed in 2/3 of the Fe–Fe pairs at 3.09 Å, all at 3.86 Å and none at 5.60 Å", "energy_meV_per_magnetic_atom": -108}, {"order": "parallel spins", "energy_meV_per_magnetic_atom": 0}]}, "structure": {"origin_choice": 2, "cell": {"a": 3.094, "b": 3.799, "c": 5.606}, "sites": [["Fe", "2a", 0.25, 0.25, 0.1686], ["O", "2b", 0.25, 0.75, 0.0823], ["F", "2b", 0.25, 0.75, 0.614]], "relaxed_in": "r²SCAN+U+rVV10 (U = 2.5 eV on Fe)", "starting_structure": "a calculated one from the Materials Project"}, "ground_state": {"method": "r²SCAN+U+rVV10", "program": "dft", "energy_above_hull_meV_per_atom": 63}, "notes_on_the_results": {"notes": ["By their coarse meshes of k-points, the list's energies can be several meV off.", "The crystal's relaxation moved far from the starting structure.", "Another structure of this formula, one from the Materials Project in space group P4_2/m, lies 61 meV per atom below the crystal.", "Spins are opposed in 1/3 of the Fe–Fe pairs at 3.09 Å and in all at 3.80 Å. The spins form alternating (011) layers, 3.1 Å apart. The pairs that O bridges at over 140° are Fe–O–Fe at 3.80 Å (151°), all opposed.", "This is the lowest state found from 16 collinear starts. The list's distances and energies, per Fe, are from rougher runs with fewer k-points, on the structure relaxed from parallel spins. With the two compared states relaxed and with the full k-points, this state lies 118 meV per Fe below parallel spins. The list leaves out further states, from −11.2 up.", "In its magnetic order, a distortion strains the crystal by up to 0.2%, which is averaged out in the structure that is given."]}}